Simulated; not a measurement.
{"property": "binding energies and charge levels of a defect pair", "host": "monoclinic ZrO₂", "formula": "ZrO2", "space_group": "P2_1/c", "defect": "Ga on a site of Zr next to Hf on a site of Zr", "symbol": "Ga_Zr–Hf_Zr", "method": "The defects' values and the gaps are calculated by DFT, and not measured. The main ones are the hybrid HSE06's, with PBE0's and r²SCAN's beside them where those were obtained. The program is the DFT code, a plane-wave PAW code, at 420 eV, with one mean-value k-point in each supercell. In every functional the cell is held at r²SCAN's lattice, and the host's sites and the distances between them are r²SCAN's. At each charge r²SCAN relaxed many starts in the small cell (sites, bonds made or broken, spins and random moves), and the best of those in the main cell. HSE06 then relaxed the best few at the charges that might be stable, with further starts where a carrier might settle on one atom. PBE0, whose gap is wider, relaxed HSE06's lowest states again. Charged cells have Kumagai and Oba's correction (Phys. Rev. B 89, 195205), by our own code, with the static permittivity. Band edges are the perfect crystal's in the same functional, a hybrid's from a coarse mesh plus r²SCAN's change to a fine one, and they aren't shifted to the measured gap. As a check of the size, r²SCAN's lowest structures were relaxed again in the large cell. There is no spin–orbit coupling, dispersion term or vibrational energy. Each run's spin is collinear and fixed. Open shells with no net spin were tried only on dangling bonds in a covalent crystal, or where some moments had turned over by themselves. Holes on separate anions were mostly tried only with parallel spins, so their net spin is undecided.", "known_error": "Against 60 measured levels of pairs, most of them in Si and none a deep one in an oxide, this method's HSE06 missed by 0.09 eV on average and by at most 0.42, so close levels or spins may be in the wrong order, and 14 of the 60 came out metastable or at or beyond a band's edge. Against 18 measured binding energies HSE06 missed by 0.21 eV on average and by at most 0.74, nearly always binding too strongly. Other functionals' values weren't checked against measurements. Levels in wide-gap oxides and nitrides are probably less sure, since they move with the share of exact exchange. The large cell moved about 95% of r²SCAN's levels and bindings by 0.09 eV or less, though it tends to move a layered host's further. Searching 61 defects again, with three times the random moves, found a lower state in HSE06 for 5 of them, by 0.2 to 0.5 eV, and at 7 of 183 stable charges.", "definitions": "The two parts are nearest neighbours of their kinds of site, and an interstitial lies beside its partner or on an atom beside it. A binding energy is the separate parts' energy less the pair's, so it's positive where they attract. At a fixed charge the parts share it in the cheapest way that their counted states allow, which may leave a hole (h⁺) or an electron (e⁻) to the crystal. At a given Fermi level each has its own stable charge, and electrons come and go at that level. A neutral defect is the lowest of its neutral state and its charged ones with their carriers given to the crystal, at the band's edge or self-trapped. Each charge has the lowest sites, shape and spin that were found for it, so a level may join states on unlike sites. Levels are thermodynamic. Stable charges, structures and unlabelled values are HSE06's. A level at or just beyond an edge is of a localised state, and may lie inside the real gap, above all where HSE06's is too narrow. Another functional's values are for the same charges, from its own valence band, and may lie outside its own gap. They're left out where no such state was obtained in it, or its lowest isn't counted. A state isn't counted if a carrier has over 30% of its weight spread on the far half of the atoms, so shallow, hydrogen-like levels are missing, and such a donor or acceptor shows as charged across the gap. Nor is one in which the host breaks down at an extreme charge, by joining its anions with more holes than the parts bring or by further atoms leaving their sites, though most that have a milder charge's shape do count, as do most pairs with v_O at +2. Such states weren't searched in full. A state's energy is its cell's less the perfect cell's, with its electrons exchanged at the valence band's top and no reservoir for its atoms. Its nearest atoms are in Å from its middle. An atom's moment is the spin in its share of the cell, which can be a neighbour's dangling bond's. A small v is a vacancy.", "notes_with_values_in_HSE06_unless_they_name_another_method": ["Some of these results are doubtful; see the notes after them."], "band_gap_eV": {"HSE06": 5.21, "PBE0": 5.97, "r2SCAN": 4.16}, "binding_energies": {"at_fixed_charge": [{"reaction": "Ga_Zr(+2) + Hf_Zr(0) → Ga_Zr–Hf_Zr(+2)", "binding_eV": {"HSE06": -0.01, "PBE0": 0.0}}, {"reaction": "Ga_Zr(+1) + Hf_Zr(0) → Ga_Zr–Hf_Zr(+1)", "binding_eV": {"HSE06": -0.01, "PBE0": -0.01}}, {"reaction": "Ga_Zr(0) + Hf_Zr(0) → Ga_Zr–Hf_Zr(0)", "binding_eV": {"HSE06": 0.01, "PBE0": 0.01, "r2SCAN": 0.01, "r2SCAN_in_the_large_cell": 0.01}}, {"reaction": "Ga_Zr(-1) + Hf_Zr(0) → Ga_Zr–Hf_Zr(-1)", "binding_eV": {"HSE06": 0.01, "PBE0": 0.01, "r2SCAN": 0.02, "r2SCAN_in_the_large_cell": 0.01}}], "by_fermi_level_in_HSE06": [{"fermi_level": "the host's own trapped hole's", "reaction": "Ga_Zr(+2) + Hf_Zr(0) → Ga_Zr–Hf_Zr(+2)", "binding_eV": {"HSE06": -0.01}}, {"fermi_level": "mid-gap", "reaction": "Ga_Zr(-1) + Hf_Zr(0) → Ga_Zr–Hf_Zr(-1)", "binding_eV": {"HSE06": 0.01}}, {"fermi_level": "the conduction band's bottom", "reaction": "Ga_Zr(-1) + Hf_Zr(0) → Ga_Zr–Hf_Zr(-1)", "binding_eV": {"HSE06": 0.01}}], "between_neutral_defects_in_HSE06": {"binding_eV": {"HSE06": 0.01}, "with_their_carriers_in_the_crystal": []}, "further_apart_in_r2SCAN": {"charge": -1, "about": "Some pairings beyond nearest neighbours, on the nearest pair's kinds of site, each relaxed once at its spin, with no search. A negative energy means that it's bound more strongly.", "pairings": [{"sites_apart_Å": 4.56, "energy_above_the_nearest_pair_eV": {"r2SCAN": 0.01}}]}}, "stable_charges_in_HSE06": [2, 1, 0, -1], "charge_transition_levels": [{"transition": "(+2/+1)", "above_valence_band_eV": {"HSE06": 0.26, "PBE0": 0.64, "r2SCAN": -0.3}, "below_conduction_band_in_HSE06_eV": 4.95}, {"transition": "(+1/0)", "above_valence_band_eV": {"HSE06": 0.47, "PBE0": 0.85, "r2SCAN": -0.06, "r2SCAN_in_the_large_cell": -0.07}, "below_conduction_band_in_HSE06_eV": 4.74}, {"transition": "(0/-1)", "above_valence_band_eV": {"HSE06": 0.78, "PBE0": 1.16, "r2SCAN": 0.14, "r2SCAN_in_the_large_cell": 0.14}, "below_conduction_band_in_HSE06_eV": 4.43}], "parts_alone": {"Ga_Zr": {"stable_charges_in_HSE06": [2, 1, 0, -1], "charge_transition_levels": [{"transition": "(+2/+1)", "above_valence_band_eV": {"HSE06": 0.26, "PBE0": 0.63}, "below_conduction_band_in_HSE06_eV": 4.95}, {"transition": "(+1/0)", "above_valence_band_eV": {"HSE06": 0.48, "PBE0": 0.86}, "below_conduction_band_in_HSE06_eV": 4.73}, {"transition": "(0/-1)", "above_valence_band_eV": {"HSE06": 0.78, "PBE0": 1.17, "r2SCAN": 0.15, "r2SCAN_in_the_large_cell": 0.14}, "below_conduction_band_in_HSE06_eV": 4.42}]}, "Hf_Zr": {"stable_charges_in_HSE06": [0], "charge_transition_levels": []}}, "states": [{"method": "HSE06", "charge": 2, "stable_for_fermi_levels_eV": [0.0, 0.26], "net_spin_μB": 3, "structure": "One Ga lies 0.37 Å from a 7-fold site of Zr, with 5 O at 1.87 to 2.18 Å. One Hf lies on a 7-fold site of Zr, with 7 O at 2.05 to 2.28 Å. Those two atoms are 3.73 Å apart. Its largest moments, in μB, are 0.93 on O, 0.80 on O, 0.66 on O, 0.28 on O and 0.10 on O.", "energy_eV": {"HSE06": -11125.5}, "of_which_Kumagai_Oba_correction_eV": 0.221, "nearest_atoms": ["Ga -0.18 -1.37 1.25", "Hf 0.18 1.37 -1.25", "O -1.90 -0.68 1.01", "O 0.50 -0.41 2.77", "O 0.85 -0.10 0.15", "O 1.06 -2.76 0.58", "O -1.00 2.86 -0.51", "O -1.55 0.28 -1.54", "O -0.57 2.03 -3.13", "O 1.76 2.48 -2.21", "O -1.27 -3.06 2.10", "O 1.30 -0.20 -2.45", "O 1.33 2.41 0.42", "O -1.00 -2.35 -0.88", "O 1.08 -2.91 3.26", "O -0.64 -3.13 -3.02"], "next_state_found": {"method": "HSE06", "higher_by_eV": {"HSE06": 0.01}, "net_spin_μB": 1, "structure": "One Ga lies 0.37 Å from a 7-fold site of Zr, with 5 O at 1.87 to 2.18 Å. One Hf lies on a 7-fold site of Zr, with 7 O at 2.05 to 2.28 Å. Those two atoms are 3.73 Å apart. Its largest moments, in μB, are 0.93 on O, 0.80 on O, -0.64 on O and -0.30 on O. With opposed moments it may be a broken-symmetry stand-in, in which case the true spin state and the gaps to other spins may differ."}}, {"method": "HSE06", "charge": 1, "stable_for_fermi_levels_eV": [0.26, 0.47], "net_spin_μB": 2, "structure": "One Ga lies 0.38 Å from a 7-fold site of Zr, with 6 O at 1.90 to 2.17 Å. One Hf lies on a 7-fold site of Zr, with 7 O at 2.05 to 2.27 Å. Those two atoms are 3.71 Å apart. Its largest moments, in μB, are 0.92 on O and 0.80 on O.", "energy_eV": {"HSE06": -11125.244}, "of_which_Kumagai_Oba_correction_eV": 0.036, "nearest_atoms": ["Ga -0.22 -1.40 1.19", "Hf 0.22 1.40 -1.19", "O -1.92 -0.54 1.15", "O 0.88 -0.06 0.21", "O -0.99 -2.31 -0.42", "O 0.52 -0.42 2.79", "O -0.97 2.89 -0.44", "O 1.27 -2.71 0.63", "O -1.49 0.28 -1.48", "O -0.54 2.07 -3.07", "O 1.79 2.51 -2.15", "O -1.26 -3.01 2.22", "O 1.35 2.44 0.48", "O 1.33 -0.17 -2.40", "O 1.12 -2.88 3.32"], "next_state_found": {"method": "HSE06", "higher_by_eV": {"HSE06": 0.29}, "net_spin_μB": 2, "structure": "One Ga lies 0.35 Å from a 7-fold site of Zr, with 6 O at 1.91 to 2.15 Å. One Hf lies on a 7-fold site of Zr, with 7 O at 2.06 to 2.25 Å. Those two atoms are 3.71 Å apart. Its largest moments, in μB, are 0.89 on O and 0.76 on O."}}, {"method": "HSE06", "charge": 0, "stable_for_fermi_levels_eV": [0.47, 0.78], "net_spin_μB": 1, "structure": "One Ga lies 0.35 Å from a 7-fold site of Zr, with 6 O at 1.91 to 2.17 Å. One Hf lies on a 7-fold site of Zr, with 7 O at 2.04 to 2.27 Å. Those two atoms are 3.73 Å apart. Its largest moments, in μB, are 0.89 on O.", "energy_eV": {"HSE06": -11124.775}, "of_which_Kumagai_Oba_correction_eV": 0, "nearest_atoms": ["Ga -0.22 -1.41 1.21", "Hf 0.22 1.41 -1.21", "O -1.92 -0.53 1.12", "O 0.88 -0.06 0.18", "O 0.48 -0.31 2.76", "O -1.00 -2.31 -0.43", "O -0.98 2.87 -0.43", "O 1.28 -2.68 0.57", "O -1.49 0.28 -1.51", "O -0.55 2.08 -3.08", "O 1.78 2.52 -2.16", "O -1.34 -2.99 2.17", "O 1.36 2.44 0.46", "O 1.33 -0.16 -2.42", "O 1.04 -2.89 3.30"], "next_state_found": {"method": "HSE06", "higher_by_eV": {"HSE06": 0.13}, "net_spin_μB": 1, "structure": "One Ga lies on a 7-fold site of Zr, with 6 O at 1.92 to 2.22 Å. One Hf lies on a 7-fold site of Zr, with 7 O at 2.04 to 2.21 Å. Those two atoms are 3.64 Å apart. Its largest moments, in μB, are 0.77 on O."}}, {"method": "HSE06", "charge": -1, "stable_for_fermi_levels_eV": [0.78, 5.21], "net_spin_μB": 0, "structure": "One Ga lies on a 7-fold site of Zr, with 6 O at 1.93 to 2.28 Å. One Hf lies on a 7-fold site of Zr, with 7 O at 2.04 to 2.26 Å. Those two atoms are 3.17 Å apart.", "energy_eV": {"HSE06": -11123.999}, "of_which_Kumagai_Oba_correction_eV": 0.107, "nearest_atoms": ["Ga 1.18 -0.19 1.04", "Hf -1.18 0.19 -1.04", "O -0.41 0.87 0.83", "O 0.20 -1.69 1.90", "O 0.52 -0.91 -0.75", "O 0.01 1.68 -1.79", "O 1.97 1.06 2.49", "O 2.79 -1.30 0.27", "O -2.74 1.31 -0.06", "O -1.85 -1.31 -2.43", "O -2.31 1.23 -2.69", "O -2.27 -1.36 0.19", "O 2.41 1.35 -0.10", "O 2.59 -1.48 3.00"]}, {"method": "HSE06", "charge": -2, "stable_for_fermi_levels_eV": null, "net_spin_μB": 1, "structure": "One Hf lies on a 7-fold site of Zr, with 7 O at 2.05 to 2.28 Å. One Ga lies 0.32 Å from a 7-fold site of Zr, with 3 O at 1.93 to 2.01 Å. Those two atoms are 3.09 Å apart. Its largest moments, in μB, are 0.49 on Ga.", "energy_eV": {"HSE06": -11118.761}, "of_which_Kumagai_Oba_correction_eV": 0.348}, {"method": "HSE06", "charge": -3, "stable_for_fermi_levels_eV": null, "net_spin_μB": 0, "structure": "One Hf lies on a 7-fold site of Zr, with 7 O at 1.97 to 2.34 Å. One Ga lies on a 7-fold site of Zr, with 7 O at 2.10 to 2.67 Å. Those two atoms are 3.81 Å apart.", "energy_eV": {"HSE06": -11113.571}, "of_which_Kumagai_Oba_correction_eV": 0.742}], "search": {"charges_tried": [-5, -4, -3, -2, -1, 0, 1, 2], "r2SCAN_relaxations_in_the_small_cell": 436, "r2SCAN_relaxations_in_the_main_cell": 50, "HSE06_relaxations": 33}, "host_crystal": {"lattice": "relaxed in r²SCAN", "primitive_cell_Å": ["5.1540 0.0000 -0.0098", "0.0000 5.2256 0.0000", "-0.8618 0.0000 5.2606"], "atoms_Å": ["Zr 0.9036 0.2201 1.5249", "Zr 3.3885 5.0055 3.7259", "Zr 3.8195 2.8328 1.0956", "Zr 0.4727 2.3927 4.1552", "O -0.1904 3.8812 2.7459", "O 4.4826 1.3444 2.5049", "O 4.0516 1.2684 5.1352", "O 0.2405 3.9572 0.1156", "O 1.6574 0.8734 3.4432", "O 2.6348 4.3522 1.8076", "O 2.2039 3.4861 4.4379", "O 2.0883 1.7394 0.8129"], "static_permittivity_in_r2SCAN_xx_yy_zz": [22.5, 21.0, 16.8], "supercells": {"small": {"atoms": 72, "nearest_image_Å": 9.6}, "main": {"atoms": 144, "nearest_image_Å": 12.5, "matrix": [[-1, -2, -1], [1, -2, 1], [-2, 1, 1]], "k_point": [0.23, -0.23, 0.208]}, "large": {"atoms": 288, "nearest_image_Å": 16}}}, "notes_on_the_results": {"notes_with_values_in_HSE06_unless_they_name_another_method": ["Ga_Zr–Hf_Zr(+2) has another spin within 0.1 eV, so its spin is undecided.", "Ga_Zr–Hf_Zr(+1) has a state in which atoms of the host have joined or left their sites to take the further holes, which isn't counted. It would lie under the less positive charges for a Fermi level below 1.16 eV. The state that is given lies 1.07 eV above it.", "Ga_Zr–Hf_Zr(+2) has a state in which atoms of the host have joined or left their sites to take the further holes, which isn't counted. It would lie under the less positive charges for a Fermi level below 0.98 eV. The state that is given lies 1.43 eV above it.", "Ga_Zr(+1) has a state in which atoms of the host have joined or left their sites to take the further holes, which isn't counted. It would lie under the less positive charges for a Fermi level below 1.09 eV. The state that is given lies 0.91 eV above it.", "Ga_Zr(+2) has a state in which atoms of the host have joined or left their sites to take the further holes, which isn't counted. It would lie under the less positive charges for a Fermi level below 0.99 eV. The state that is given lies 1.46 eV above it.", "In HSE06 the host traps a hole by itself, 0.17 eV from the band's edge, so a further one that a defect holds no more than 0.05 eV deeper isn't counted."]}, "run_times": ["search of many r²SCAN relaxations, four at a time, in the small cell, 10 runs (72 atoms): 795 to 1,965 s each on 16 vCPUs (AMD EPYC).", "r²SCAN relaxation, in the main cell, 52 runs: 39 to 474 s each on 8 vCPUs (AMD EPYC, Intel Xeon).", "HSE06 band edges, in the primitive cell (12 atoms): 15 s on 32 vCPUs (AMD EPYC).", "r²SCAN band edges, in the primitive cell, 2 runs (12 atoms): 4 to 33 s each on 32 vCPUs (AMD EPYC).", "HSE06 relaxation, in the main cell, 34 runs: 6 to 38 s each on one H100.", "r²SCAN relaxation, in the large cell, 7 runs: 4 to 23 s each on one H100.", "PBE0 relaxation, in the main cell, 7 runs: 6 to 10 s each on one H100.", "PBE0 band edges, in the primitive cell (12 atoms): 13 s on 32 vCPUs (AMD EPYC)."]}